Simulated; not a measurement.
{"formula": "Tm2Mn2O7", "space_group": "Fd-3m", "property": "orbital make-up of the electronic states", "method": {"name": "r²SCAN+U (U = 1.7 eV on Mn), with Löwdin's projections of the states", "program": "our DFT code", "known_error": "In our tests on eleven compounds of Cr to Ni, VASP's U, which acts on other orbitals than our DFT code's, gave the d states 1 to 9 points more of the valence edge, in one made the lowest empty state another band's, and moved the d states' centre up by up to 0.4 eV and the anion's p down by up to 0.6 in the five where those were compared, while another choice of orbitals often changes a share by 10 to 60% of itself."}, "notes": ["Our DFT code projects the states on free atoms' orbitals, made orthogonal by Löwdin's method, and our own script averages over energy, so counts and shares are approximate.", "A shell's centre is the mean energy of the middle 80% of its filled states, over all its element's atoms, and its marks are the means around their 10% and 90% points. Its count includes its share of the bonds, so a formally empty shell has one too.", "What a shell has below the lowest energy that is counted, as in the 2s bands of N, O and F, is left out, so its count can be short.", "Energies are from the valence-band top, and states are counted down to −12 eV. A shell may have gaps between its marks, so its centre is a mean and needn't be a level. Weight in a distant band can pull a mark far out, and the centre too.", "The U lowers the filled states of the shell that it acts on and raises the empty ones, so these figures depend on its size.", "The shares of the highest filled and the lowest empty state are means over any states that are degenerate with them. Those within 0.3 eV can differ, since a flatter band nearby can outweigh that state.", "The rest of the states lies in shells that aren't named, such as most elements' outer s, or in no orbital, as between the atoms. Most metals' empty p shells aren't projected on, so their neighbours' counts and shares take in part of that weight.", "The d shell of Tm is wide enough to take in part of the neighbours' states, so its weight in the filled states can be too high.", "The remaining notes are on the crystal's structure and ground state.", "Tm is calculated as trivalent, with its 4f electrons held in the core, so their moment and levels are left out. Its PAW file is pslibrary's, regenerated with an added f projector that was set by agreement with VASP.", "Tm's empty 4f level may really lie below the conduction band, and narrow the gap.", "In our tests on oxides, the gap in r²SCAN with a U missed measured ones by 0.5 eV on average, and was about as often too wide as too narrow.", "r²SCAN+U can choose the wrong magnetic order, or give one to a crystal that really has none."], "values": {"filled_shells": {"Tm 5d": {"electrons_per_atom": 1.1, "centre_eV": -3.03, "lower_mark_eV": -4.8, "upper_mark_eV": -1.0}, "Mn 3d": {"electrons_per_atom": 4.7, "centre_eV": -3.63, "lower_mark_eV": -5.5, "upper_mark_eV": -1.1}, "O 2p": {"electrons_per_atom": 4.9, "centre_eV": -2.43, "lower_mark_eV": -4.8, "upper_mark_eV": -0.6}}, "shares_within_0.3_eV_of_the_valence_band_top_percent": {"O 2p": 91, "Mn 3d": 5, "Tm 5d": 2, "the rest": 2}, "shares_within_0.3_eV_of_the_conduction_band_bottom_percent": {"Mn 3d": 57, "O 2p": 28, "Tm 5d": 6, "the rest": 9}, "shares_of_the_highest_filled_state_percent": {"O 2p": 97, "Tm 5d": 2, "the rest": 1}, "shares_of_the_lowest_empty_state_percent": {"Mn 3d": 60, "O 2p": 22, "Tm 5d": 9, "the rest": 10}, "other_spins_edge_below_the_valence_band_top_eV": 0.02, "other_spins_edge_above_the_conduction_band_bottom_eV": 1.22, "top_and_bottom_have_opposite_spins": true}, "structure": {"origin_choice": 2, "cell": {"a": 9.812}, "sites": [["Tm", "16c", 0, 0, 0], ["Mn", "16d", 0.5, 0.5, 0.5], ["O", "8a", 0.125, 0.125, 0.125], ["O", "48f", 0.4194, 0.125, 0.125]], "relaxed_in": "r²SCAN+U (U = 1.7 eV on Mn)", "starting_structure": "a calculated one from the Materials Project"}, "ground_state": {"method": "r²SCAN+U", "program": "our DFT code", "energy_above_hull_meV_per_atom": 0, "magnetic_order_without_4f_moments": "ferromagnetic"}, "run_times": {"this_property": ["Our DFT code, r²SCAN+U single point with density of states (22 atoms, 5×5×5 k-mesh, 10×10×10 k-mesh for the density of states, spin-polarised): 39 s on 16 vCPUs (AMD EPYC)."]}}